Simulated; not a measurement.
{"formula": "Tl3Sc3ZrTe8", "space_group": "R-3m", "property": "Bader charges", "method": {"name": "r²SCAN+rVV10, with Bader's analysis of the density", "program": "our DFT code", "known_error": "In our tests on over 100 crystals, our DFT code's and VASP's mean charges of an element differed by 0.01 e in the median, and by about 0.3 e at most, in perchlorates, where our DFT code's match a calculation with all the electrons."}, "notes": ["A Bader charge is not an oxidation state: in a salt it's usually smaller, and in an alloy it also counts how the atoms share the space.", "Our own script averages the atoms' charges, and gives any maximum of the density on a bond between two like atoms of a non-metal or metalloid to those atoms.", "The values leave out spin–orbit coupling.", "The remaining notes are on the crystal's structure and ground state.", "With spin–orbit coupling a gap in r²SCAN+rVV10 is usually too narrow, so it needn't be nearer the real one than the gap without."], "caution": "The crystal's structure or ground state is in some doubt; see the notes after the results.", "structure": {"cell": {"a": 8.335, "c": 24.3}, "sites": [["Tl", "9d", 0.5, 0, 0.5], ["Sc", "9e", 0.5, 0, 0], ["Zr", "3a", 0, 0, 0], ["Te", "6c", 0, 0, 0.2651], ["Te", "18h", 0.1662, 0.8338, 0.5976]], "relaxed_in": "r²SCAN+rVV10", "starting_structure": "a calculated one from the Alexandria database"}, "values": {"mean_charges_e": {"Tl": 0.51, "Sc": 1.68, "Zr": 1.84, "Te": -1.05}, "mean_basin_volumes_Å3": {"Tl": 31.3, "Sc": 11.9, "Zr": 15.4, "Te": 42.1}}, "ground_state": {"method": "r²SCAN+rVV10", "program": "our DFT code", "energy_above_hull_meV_per_atom": 12, "magnetic_order": "none"}, "notes_on_the_results": {"notes": ["The remaining notes are on the crystal's structure and ground state.", "In r²SCAN+rVV10, a gap as narrow as this crystal's is often half the real one, or less.", "Spin–orbit coupling takes the ground state's density of states at the Fermi level from 0.00 to 0.03 per eV per atom."]}, "run_times": {"this_property": ["Our DFT code, r²SCAN+rVV10 single point with Bader charges (15 atoms, 108 k-points): 39 s on 4 vCPUs (Intel Xeon)."]}}